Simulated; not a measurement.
{"formula": "Zr3TiNb3N8", "space_group": "R-3m", "property": "optical response and colour of a metal", "method": {"name": "r²SCAN", "program": "dft", "known_error": "In our tests on 21 metals, its reflectance near 633 nm missed the measured one by 4 percentage points in the median, but by 19 to 28 in copper, TiN and AuAl₂, and in an earlier test by 38 in VN."}, "notes": ["The spectrum is that of independent particles, without local fields or spin–orbit coupling. The free electrons' damping isn't calculated, but taken as 0.1 eV. The transitions between bands are smeared by 0.1 eV, and their lifetimes, which would smooth peaks and dips, are left out.", "A reflectance is a flat surface's at normal incidence, and the colour is that of its mirror reflection in daylight. They and ε are means over polarisations. The film is free-standing and has that mean ε, and the sunlight is AM1.5G. The sphere is far smaller than the wavelength, and a value for a range is a mean over photon energy. The dip is the lowest clear local minimum from 390 to 750 nm, and its place is only rough.", "The lowest plasmon is taken as the first energy at which ε₁ rises through zero with an ε₂ under 2, or under 5 if that zero is sharp. The strongest peak of energy loss can lie far higher."], "values": {"unscreened_plasma_energy_of_free_electrons_eV": 5.14, "least_unscreened_plasma_energy_over_polarisations_eV": 4.41, "polarisation_of_plasmon_and_onset": "across c", "lowest_plasmon_eV": 2.51, "interband_onset_eV": null, "width_of_clear_window_above_plasmon_eV": 0.0, "reflectance_percent": {"450 nm": 23, "550 nm": 61, "633 nm": 76, "650 nm": 77}, "permittivity_at_633_nm": {"ε1": -9.4, "ε2": 5.5}, "dip_in_reflectance": {"wavelength_nm": 460, "reflectance_percent": 23}, "interband_ε2": {"0.5 eV": 69, "0.75 eV": 41, "1 eV": 27, "1.25 eV": 16, "1.5 eV": 13, "2 eV": 4.8, "3 eV": 6.2, "5 eV": 5.8}, "plasmonic_quality_−ε1/ε2_at_633_nm": 1.7, "colour_CIELAB": {"L*": 81, "a*": 6, "b*": 42, "C*": 43}, "sunlight_absorbed_by_an_opaque_piece_percent": 33, "daylight_through_a_10_nm_film_percent": 63, "width_of_hyperbolic_range_eV": 0.0, "absorption_of_a_small_sphere_in_water_um2_per_um3": {"400 to 700 nm": 35, "700 to 1350 nm": 3.9}, "mean_interband_ε2_from_800_to_2500_nm": 29}, "structure": {"cell": {"a": 6.236, "c": 15.467}, "sites": [["Zr", "9d", 0.5, 0, 0.5], ["Ti", "3a", 0, 0, 0], ["Nb", "9e", 0.5, 0, 0], ["N", "6c", 0, 0, 0.2511], ["N", "18h", 0.1609, 0.8391, 0.0777]], "relaxed_in": "r²SCAN", "starting_structure": "a calculated one from the Alexandria database"}, "ground_state": {"method": "r²SCAN", "program": "dft", "energy_above_hull_meV_per_atom": 61, "magnetic_order": "none"}, "notes_on_the_results": {"notes": ["The free electrons' plasma energy is 5.14 eV (5.5 across c and 4.4 along c). The plasmon is given for light polarised across c, where the crystal conducts best. With the transitions between bands, the lowest plasmon lies at 2.51 eV, where that polarisation's ε₁ rises through zero and ε₂, with the free electrons' part, is 2.9. With such a loss a zero counts only if its width is under a fifth of its energy, and this one's width is 0.46 eV. By axis, the lowest plasmons are: 2.51 eV across c and none under 8 eV (a zero at 2.63 eV is too damped) along c.", "Up to 8 eV, the mean ε₂ of the transitions between bands has local peaks of 6.5 at 3.1 eV and 12 at 7.2 eV. For light polarised across c, the ε₂ of the transitions between bands is already over 1 at 0.3 eV, the lowest energy that is looked at, so no onset is given. It is over 1 at the plasmon, so no clear window, in which it would stay under 1, opens there.", "At 633 nm, depending on the polarisation, it reflects 79% across c and 70% along c, a contrast of 8 points by the unrounded values.", "Between 0.5 and 5 eV, a small sphere of it in water absorbs with its most prominent peak at 2.29 eV, where its cross-section for each volume is 77 μm² per μm³ and ε is −3.2 + 2.7i for the polarisation that absorbs most. The sphere's plasmon needs ε₁ near −3.5 and a small ε₂.", "From 7.56 eV to 8 eV, the highest that is looked at, ε₁ is negative for one polarisation and positive for another, and that is the widest of several such stretches. But to count as hyperbolic it has to be larger in size than ε₂ in both, and no such range is 0.05 eV wide. Within that stretch it comes nearest at 7.88 eV, where ε is −0.86 + 8.1i across c and 0.53 + 7.7i along c."]}, "run_times": {"this_property": ["r²SCAN single point with independent-particle optics (15 atoms, 7×7×7 k-mesh, 158 bands, k·p interpolation between the k-points): 2.5 min on 4 vCPUs (Intel Xeon)."]}}